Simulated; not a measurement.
{"formula": "CsOsHBr6", "space_group": "P-1", "property": "band gap", "method": {"name": "HSE06, without phonons or spin–orbit coupling", "program": "dft", "known_error": "In our one test on a magnet of a 4d or 5d metal HSE06's gap was about 2 eV wider than the measured one, and in 44 magnetic insulators of 3d metals it missed by 0.7 eV on average."}, "notes": ["Whether the gap is direct is judged in the zone of the magnetic cell, which is twice as large as the crystal's primitive cell and folds its bands.", "Spin–orbit coupling, which is left out, may change this gap.", "The remaining notes are on the crystal's structure and ground state.", "The magnetic orders were compared without spin–orbit coupling, which is strong on Os, and can change which is lowest.", "r²SCAN+rVV10 can choose the wrong magnetic order, or give one to a crystal that really has none."], "caution": "The crystal's structure or ground state is in some doubt; see the notes after the results.", "values": {"band_gap_eV": 1.37, "gap_type": "indirect", "least_direct_gap_eV": 1.43, "band_gap_with_spin_orbit_eV": null}, "structure": {"cell": {"a": 6.383, "b": 6.42, "c": 6.615, "alpha": 78.48, "beta": 78.21, "gamma": 95.34}, "sites": [["Cs", "1a", 0, 0, 0], ["Os", "1h", 0.5, 0.5, 0.5], ["H", "1g", 0, 0.5, 0.5], ["Br", "2i", 0.1622, 0.3141, 0.4386], ["Br", "2i", 0.2903, 0.5648, 0.8334], ["Br", "2i", 0.4306, 0.8464, 0.2966]], "relaxed_in": "r²SCAN+rVV10", "starting_structure": "a calculated one from the Alexandria database"}, "ground_state": {"method": "r²SCAN+rVV10", "program": "dft", "energy_above_hull_meV_per_atom": 36, "band_gap_eV": 0.43, "band_gap_with_spin_orbit_eV": 0.41, "magnetic_order": "antiferromagnetic"}, "notes_on_the_results": {"notes": ["HSE06 with spin–orbit coupling isn't set up here for magnets. The change that the coupling makes in r²SCAN+rVV10 would leave a gap of 1.35 eV, but what it does to this partly filled shell there needn't hold in HSE06.", "The remaining notes are on the crystal's structure and ground state.", "By the formula's charges, its Os has four 5d electrons, and in an octahedron spin–orbit coupling usually leaves such an ion with no moment (J = 0). So the real crystal may well have no moments on Os, and no order of them. In our tests K₂OsBr₆ and Ba₂YIrO₆ kept their moments even with the coupling, though both are really non-magnetic (Warzanowski et al., doi:10.1103/PhysRevB.108.125120, 2023; and Hammerath et al., arXiv:1707.06027, 2017)."]}, "run_times": {"this_property": ["HSE06 single point with band energies (18 atoms, 18 k-points, bands at 8 k-points, spin-polarised): 58 s on 32 vCPUs (Intel Xeon)."]}}